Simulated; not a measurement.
{"formula": "Cs2PuO2Br4", "space_group": "C2/m", "property": "magnetic ground state among collinear orders", "method": {"name": "r²SCAN+rVV10", "program": "dft", "known_error": "On compounds of Ce, Yb and the actinides in our tests, it told rightly whether a magnet has a net moment or is an antiferromagnet in 29 of 41, and gave moments to 30 of 43 that have no magnetic order."}, "notes": ["The moments are spins alone, and a site's is that within a sphere whose radius is about 0.4 of its atom's shortest bond.", "The values with spin–orbit coupling rest on a further run, with no atom moved and the spins started along c. All the others leave it out. A small change in an actinide's spin doesn't show that the coupling matters little.", "A partly filled 5f shell has several states in r²SCAN, and a calculation can end in one that is up to 0.1 eV per atom above the lowest, with another gap and another ranking of the magnetic orders.", "The moments on plutonium are the spins alone, without the orbital moment, which opposes the spin and is usually as large or larger. The real moments on plutonium, and their order, may be quite different, or they may vanish.", "r²SCAN puts the filled 5f levels of plutonium too high and the empty ones too low, so the real gap may be much wider than r²SCAN's, as it was by 1.5 to 2 eV in our tests of three dioxides."], "caution": "Some of these results are doubtful; see the notes after them.", "structure": {"cell": {"a": 12.137, "b": 8.003, "c": 6.033, "beta": 101.19}, "sites": [["Cs", "4i", 0.3352, 0, 0.6805], ["Pu", "2a", 0, 0, 0], ["O", "4i", 0.1125, 0, 0.2288], ["Br", "8j", 0.103, 0.2548, 0.7906]], "relaxed_in": "r²SCAN+rVV10", "starting_structure": "a calculated one, made by putting other elements into a structure from the Materials Project or the Crystallography Open Database and relaxing it with the learned potential PET-OMat"}, "values": {"magnetic_order": "ferromagnetic", "kind_of_order_is_decided_in_this_method": false, "net_moment_μB_per_formula_unit": 2.0, "magnetisation_T": 0.081, "site_moments_μB": {"Pu": 1.64, "O": -0.1}, "with_spin_orbit": {"sizes_of_spin_moments_μB": {"Pu": 1.5}, "net_spin_moment_μB_per_formula_unit": 1.87}, "without_it_on_the_same_k_points": {"sizes_of_spin_moments_μB": {"Pu": 1.64}, "net_spin_moment_μB_per_formula_unit": 2.0}}, "ground_state": {"method": "r²SCAN+rVV10", "program": "dft", "energy_above_hull_meV_per_atom": 70}, "notes_on_the_results": {"notes": ["The lowest orders that were compared lie within 1 meV per magnetic atom of each other, so in this method the crystal would order only below about 10 K, if at all, unless other pairs of spins couple more strongly.", "The magnetic order is undecided, since the lowest states are too close to rank with confidence. One of them has opposed spins and no net moment, and the values are for another.", "No state is clearly lower than this one, of those found from 11 collinear starts. With the full k-points, and relaxed only where that promised a gain, the best other state, in which the share of Pu–Pu pairs that are opposed is all at 6.03 Å and all at 7.27 Å, lies 0.1 meV per Pu lower. That is so slight that parallel spins are shown by convention. The gap depends on the order: in r²SCAN+rVV10 and on the same k-points, another state, with opposed spins and no net moment, has a gap that is 0.11 eV wider."]}}